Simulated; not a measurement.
{"molecule": "CoCp(NCMe)", "what": "How (acetonitrile)(cyclopentadienyl)cobalt ionises, takes up an electron and breaks into ions, in the gas", "formula": "C7H8CoN", "ligands": {"Cp": "cyclopentadienyl", "NCMe": "acetonitrile"}, "about": "Each species is calculated as one molecule in vacuum, in its lowest form found. Molecules are chosen to fill series, and some have never been made.", "note": "CoCp(NCMe) has 1 further Co–C contact at a bonding distance (1.94 Å).", "series": ["The ions of MCp(NCMe), in the gas", "The ions of CoCpL (L neutral), in the gas", "Ions by the loss of Cp from MCp(NCMe), in the gas", "Ions by the loss of Cp from CoCpL (L neutral), in the gas", "Ions by the loss of NCMe from MCp(NCMe), in the gas", "Ions by the loss of L from CoCpL (L neutral), in the gas"], "method": {"program": "PySCF 2.15.1, with density fitting. Our own code converges most of its orbitals, by direct minimisation, moves the atoms, and does some of its sums in a faster order.", "structures": "Relaxed in ωB97X-D3(BJ) and def2-TZVP (def2-SVP on C and H past 12 atoms), with core potentials beyond Kr, and with diffuse s and p functions for an anion. Differences of its forces gave the harmonic vibrations. Hirshfeld's charges and spins rest on spherical, spin-restricted Hartree–Fock atoms in their ground configurations, with fractional fillings.", "search": "A neutral's shapes, conformers and spins were searched with the learned potential OrbMol-v2, and then with DFT. Each ion was relaxed in its likely spins, first in def2-SVP, from the neutral's structure, from forms that the potential proposed and, with up to 8 atoms, from stretched and bent ones. It's the lowest form that any start reached, even if its bonds changed. Other isomers weren't searched for, and may lie lower. Anions were also given a start with an acetonitrile bound side-on. A second search for Co(NCMe)⁻ started with a neutral ligand pulled off. For CoCp(NCMe) the neutral was also given a start with its acetonitrile side-on, and the ions started from an earlier search's forms too. For CoCp(NCMe) and Co(NCMe), a low form with other bonds that the search had passed over was then tried in ωB97M-V. DFT then also relaxed CoCp(NCMe)⁻ and Co(NCMe)⁻ from the potential's forms with an acetonitrile split into CH3 and CN on the metal. No neutral had such a start, so an affinity to one of those forms includes the energy of its change of bonds. Whatever its spin, such a further form is given only if, with the shared terms, it's over 0.05 eV below the first in ωB97M-V, and below it in another functional too.", "energies": "Differences of single points on those structures, with all electrons and scalar relativity (X2C), in x2c-TZVPPall with diffuse s, p and d functions (on H, x2c-TZVPall with a diffuse s). Each electronic state is the lowest found in ωB97X-D3(BJ), and the other methods start from it. Open shells are unrestricted, and so is a singlet where that was found to lower it. The main method is ωB97M-V, whose VV10 term is added after convergence, and B2GP-PLYP is a double hybrid. Each species has the spin that is lowest in ωB97M-V, unless all three other functionals put another lower. PBE0, and r²SCAN more so, tend to spread a hole or an extra electron too widely, which makes such ions too stable. An anion counts only if it holds its electron, in ωB97M-V and at its own structure, since the energy of one that doesn't depends on the basis.", "shared_terms": "Every method's value includes the same spin–orbit shift, from two-component X2C with Boettger's screening, in a split-valence basis, with 30% exact and 70% non-collinear Slater exchange, whose spin part is scaled where a transition metal's spin would otherwise change. In tests that scaling itself lowered a state by up to 0.14 eV (2% of an ionisation energy), and which states had it isn't recorded. The shift can also miss much of a degenerate level's lowering, which matters most in small radicals of heavy metals. Adiabatic values and thresholds are for 0 K, with the same unscaled zero-point energies. Vertical ones have none. An affinity is positive where the anion lies below the neutral.", "neutrals_whose_search_was_refined_in_PBE0-D3(BJ)_in_dft": ["CoCp(NCMe)", "Cp", "CoCp", "MeCN"]}, "checks_against_measurements": ["On 24 measured vertical ionisation energies of transition metals' compounds (d⁰ and d¹⁰ halides and oxides, metallocenes and two carbonyls), ωB97M-V is off by a mean of 0.22 eV (2.3%), which passes the limit of 5% that was set beforehand, as do its trends. It had no case like this one, so this counts as unchecked.", "On 23 measured adiabatic ionisation energies of transition metals' compounds (small oxides, carbonyls, Cp compounds and three monofluorides), ωB97M-V is off by a mean of 0.22 eV (2.9%), which passes the limit of 5% that was set beforehand, as do its trends. It had no case like this one, so this counts as unchecked.", "On 36 measured adiabatic electron affinities of transition metals' compounds (mostly oxides and carbonyls, with only two halides), ωB97M-V is off by a mean of 0.20 eV (9.8%), which passes the limit of 12% that was set beforehand, as do its trends. It had no case like this one, so this counts as unchecked.", "On 14 measured vertical detachment energies (two thirds of them of metal halides' closed-shell anions), ωB97M-V is off by a mean of 0.13 eV (2.7%), but that is too few to judge. It gave no value for 1 more. Its mean signed error is -2.0%, and its largest is 0.22 eV. Its differences between related molecules are 17% off, and 5 of the 5 that are clearly not zero have the right sign. The other methods' mean errors are PBE0-D3(BJ) 11.1% on 14, r²SCAN-D4 15.0% on 14, B2GP-PLYP-D3(BJ) 5.4% on 14, CCSD(T) 1.2% on 14.", "On 16 measured thresholds of dissociative ionisation (of halomethanes, three hydrides and three carbonyls), ωB97M-V is off by a mean of 0.25 eV (2.1%), which passes the limit of 3% that was set beforehand, as do its trends. It had no case like this one, so this counts as unchecked.", "Vertical affinities and the other thresholds have no check of their own."], "check_of_the_search": "120 of these molecules, of up to 25 atoms, were drawn at random and calculated again from other starts, with twice the search. Of 63 main-group ones, 59 kept their ionisation energies and adiabatic affinity within 0.05 eV (about 0.5% of an ionisation energy), and in 1 a value changed by over 0.2 eV or only one search found the ion. Of 57 with a transition metal, 54 kept their ionisation energies and adiabatic affinity within 0.05 eV (about 0.5% of an ionisation energy), and in none a value changed by over 0.2 eV or only one search found the ion.", "check_in_a_second_code": "Psi4 1.11 repeated ωB97M-V's single points for 56 small molecules drawn at random, from its own first guess and with no search for the electronic state. Of 99 adiabatic ionisation energies and affinities, 88 agree within 0.02 eV (about 0.2% of an ionisation energy, or 1% of an affinity), and 9 differ by over 0.1 eV. In 8 of those Psi4's total energies are the higher, as they would be if it stopped in a higher state. The median difference is 0.3 meV. ", "doubts": ["Some of these results are doubtful; see the notes after them."], "ionisation": {"vertical_ionisation_energy": {"eV": {"ωB97M-V": 6.97, "PBE0-D3(BJ)": 6.89, "r²SCAN-D4": 6.94, "B2GP-PLYP-D3(BJ)": 6.81}, "agreement": "They agree on its sign, and span 0.16 eV (2% of ωB97M-V's).", "of_which_eV": {"spin–orbit": -0.01}}, "adiabatic_ionisation_energy": {"the_ion_is": "rearranged", "eV": {"ωB97M-V": 5.72, "PBE0-D3(BJ)": 5.77, "r²SCAN-D4": 6.13, "B2GP-PLYP-D3(BJ)": 5.53}, "agreement": "They agree on its sign, and span 0.60 eV (10% of ωB97M-V's).", "of_which_eV": {"zero-point": -0.01, "spin–orbit": 0.0}}, "the_ion's_relaxation_from_the_neutral's_structure_in_ωB97M-V_eV": -1.24, "the_orbital_that_is_emptied_in_ωB97M-V": {"percent_on": {"Co 3d": 77, "N 2p": 10, "C 2p": 8}, "rms_radius_Å": 1.2, "without_that_electron_it_is_a": "quartet"}, "notes": ["CoCp(NCMe)⁺ has 1 stretched or broken Co–C bond (3.11 Å).", "A spectrum is unlikely to show the adiabatic value, since that form is so unlike the neutral, and a barrier may lie between them."]}, "attachment": {"vertical_electron_affinity": {"eV": {"ωB97M-V": 0.11, "PBE0-D3(BJ)": 0.09, "r²SCAN-D4": 0.27, "B2GP-PLYP-D3(BJ)": 0.62}, "agreement": "They agree on its sign, and span 0.53 eV (482% of ωB97M-V's).", "of_which_eV": {"spin–orbit": 0.0}}, "adiabatic_electron_affinity": {"the_ion_is": "rearranged", "eV": {"ωB97M-V": 1.84, "PBE0-D3(BJ)": 1.56, "r²SCAN-D4": 1.78, "B2GP-PLYP-D3(BJ)": 1.98}, "agreement": "They agree on its sign, and span 0.42 eV (23% of ωB97M-V's).", "of_which_eV": {"zero-point": 0.15, "spin–orbit": 0.0}}, "anion's_vertical_detachment_energy": {"the_ion_is": "rearranged", "eV": {"ωB97M-V": 2.25, "PBE0-D3(BJ)": 2.09, "r²SCAN-D4": 2.14, "B2GP-PLYP-D3(BJ)": 2.25}, "agreement": "They agree on its sign, and span 0.16 eV (7% of ωB97M-V's).", "of_which_eV": {"spin–orbit": 0.0}}, "the_ion's_relaxation_from_the_neutral's_structure_in_ωB97M-V_eV": -1.57, "the_extra_electron's_orbital_in_the_relaxed_anion_in_ωB97M-V": {"percent_on": {"Co 3d": 86, "C 2p": 7}, "rms_radius_Å": 1.1, "without_that_electron_it_is_a": "triplet"}, "notes": ["CoCp(NCMe)⁻ has 1 stretched or broken Co–N bond (3.08 Å), 1 stretched or broken C–C bond (2.81 Å) and 1 new Co–C contact at a bonding distance (1.96 Å).", "A spectrum is unlikely to show the adiabatic value, since that form is so unlike the neutral, and a barrier may lie between them.", "In ωB97M-V a doublet form of CoCp(NCMe)⁻ with no acetonitrile split lies 1.02 eV higher at 0 K, and gives an affinity of 0.82 eV."]}, "breaking": {"a_threshold_is": "The least energy that an electron has to bring, for two parts at rest in their lowest forms. An ion can appear later than that, since no barrier or rate of breaking is calculated, and attachment happens only at the molecule's resonances, which aren't calculated either. A negative threshold means that the step gives out energy. To break a bond into neutrals or an ion pair, an electron usually has to excite the molecule first, which can take several eV more than the energy given. Only the breaks that are listed were calculated, and another, such as one within a ligand or the loss of H2 or HX, may need less.", "breaks": [{"parts": [{"species": "Co(NCMe)", "name": "(acetonitrile)cobalt", "spins": {"Co(NCMe)": "doublet", "Co(NCMe)⁺": "triplet", "Co(NCMe)⁻": "triplet"}, "in_ωB97M-V_eV": {"adiabatic ionisation energy": 5.4, "adiabatic electron affinity, to Co(NCMe)⁻ (rearranged)": 3.24}, "notes": ["Co(NCMe)⁻ has 1 stretched or broken Co–N bond (3.15 Å), 1 stretched or broken C–C bond (3.99 Å) and 2 new Co–C contacts at a bonding distance (1.99, 2.00 Å).", "In ωB97M-V a triplet form of Co(NCMe)⁻ with no acetonitrile split, in loosely held pieces, lies 2.47 eV higher at 0 K, and gives an affinity of 0.77 eV."]}, {"species": "Cp", "name": "cyclopentadienyl radical", "spins": {"Cp": "doublet", "Cp⁺": "triplet", "Cp⁻": "singlet"}, "in_ωB97M-V_eV": {"adiabatic ionisation energy": 8.32, "adiabatic electron affinity": 1.78}}], "thresholds": [{"bond dissociation energy at 0 K": "CoCp(NCMe) → Co(NCMe) + Cp", "eV": {"ωB97M-V": 3.77, "PBE0-D3(BJ)": 3.78, "r²SCAN-D4": 3.99, "B2GP-PLYP-D3(BJ)": 3.3}, "agreement": "They agree on its sign, and span 0.69 eV (18% of ωB97M-V's).", "of_which_eV": {"zero-point": -0.19, "spin–orbit": -0.06}}, {"dissociative ionisation": "e⁻ + CoCp(NCMe) → Co(NCMe)⁺ + Cp + 2 e⁻", "eV": {"ωB97M-V": 9.16, "PBE0-D3(BJ)": 9.31, "r²SCAN-D4": 9.87, "B2GP-PLYP-D3(BJ)": 8.73}, "agreement": "They agree on its sign, and span 1.14 eV (12% of ωB97M-V's).", "of_which_eV": {"zero-point": -0.18, "spin–orbit": 0.0}, "dissociation_energy_of_CoCp(NCMe)⁺_into_these_in_ωB97M-V_eV": 3.44}, {"dissociative ionisation": "e⁻ + CoCp(NCMe) → Co(NCMe) + Cp⁺ + 2 e⁻", "eV": {"ωB97M-V": 12.08, "PBE0-D3(BJ)": 12.03, "r²SCAN-D4": 12.18, "B2GP-PLYP-D3(BJ)": 11.48}, "agreement": "They agree on its sign, and span 0.70 eV (6% of ωB97M-V's).", "of_which_eV": {"zero-point": -0.11, "spin–orbit": -0.06}, "dissociation_energy_of_CoCp(NCMe)⁺_into_these_in_ωB97M-V_eV": 6.36}, {"dissociative attachment": "e⁻ + CoCp(NCMe) → Co(NCMe)⁻ (rearranged) + Cp", "eV": {"ωB97M-V": 0.52, "PBE0-D3(BJ)": 0.84, "r²SCAN-D4": 0.99}, "of_which_eV": {"zero-point": -0.35, "spin–orbit": -0.01}, "dissociation_energy_of_CoCp(NCMe)⁻_into_these_in_ωB97M-V_eV": 2.36}, {"dissociative attachment": "e⁻ + CoCp(NCMe) → Co(NCMe) + Cp⁻", "eV": {"ωB97M-V": 1.98, "PBE0-D3(BJ)": 2.05, "r²SCAN-D4": 2.3, "B2GP-PLYP-D3(BJ)": 1.46}, "agreement": "They agree on its sign, and span 0.84 eV (42% of ωB97M-V's).", "of_which_eV": {"zero-point": -0.19, "spin–orbit": -0.06}, "dissociation_energy_of_CoCp(NCMe)⁻_into_these_in_ωB97M-V_eV": 3.82}, {"ion pair": "e⁻ + CoCp(NCMe) → Co(NCMe)⁺ + Cp⁻ + e⁻", "eV": {"ωB97M-V": 7.38, "PBE0-D3(BJ)": 7.58, "r²SCAN-D4": 8.18, "B2GP-PLYP-D3(BJ)": 6.89}, "agreement": "They agree on its sign, and span 1.29 eV (17% of ωB97M-V's).", "of_which_eV": {"zero-point": -0.18, "spin–orbit": 0.0}}]}, {"parts": [{"species": "CoCp", "name": "(cyclopentadienyl)cobalt", "spins": {"CoCp": "triplet", "CoCp⁺": "quartet", "CoCp⁻": "quartet"}, "in_ωB97M-V_eV": {"adiabatic ionisation energy": 6.74, "adiabatic electron affinity": 0.65}}, {"species": "MeCN", "name": "acetonitrile", "spins": {"MeCN": "singlet", "MeCN⁺": "doublet"}, "in_ωB97M-V_eV": {"adiabatic ionisation energy": 11.86}, "notes": ["No form of MeCN⁻ was found that holds its electron and lies less than 1 eV above MeCN, in ωB97X-D3(BJ) and without zero-point energy."]}], "thresholds": [{"bond dissociation energy at 0 K": "CoCp(NCMe) → CoCp + MeCN", "eV": {"ωB97M-V": 1.36, "PBE0-D3(BJ)": 1.57, "r²SCAN-D4": 1.98, "B2GP-PLYP-D3(BJ)": 0.92}, "agreement": "They agree on its sign, and span 1.06 eV (78% of ωB97M-V's).", "of_which_eV": {"zero-point": -0.13, "spin–orbit": 0.0}}, {"dissociative ionisation": "e⁻ + CoCp(NCMe) → CoCp⁺ + MeCN + 2 e⁻", "eV": {"ωB97M-V": 8.1, "PBE0-D3(BJ)": 8.21, "r²SCAN-D4": 8.7, "B2GP-PLYP-D3(BJ)": 7.98}, "agreement": "They agree on its sign, and span 0.72 eV (9% of ωB97M-V's).", "of_which_eV": {"zero-point": -0.08, "spin–orbit": 0.0}, "dissociation_energy_of_CoCp(NCMe)⁺_into_these_in_ωB97M-V_eV": 2.38}, {"dissociative ionisation": "e⁻ + CoCp(NCMe) → CoCp + MeCN⁺ + 2 e⁻", "eV": {"ωB97M-V": 13.22, "PBE0-D3(BJ)": 13.35, "r²SCAN-D4": 13.65, "B2GP-PLYP-D3(BJ)": 12.99}, "agreement": "They agree on its sign, and span 0.66 eV (5% of ωB97M-V's).", "of_which_eV": {"zero-point": -0.27, "spin–orbit": 0.0}, "dissociation_energy_of_CoCp(NCMe)⁺_into_these_in_ωB97M-V_eV": 7.5}, {"dissociative attachment": "e⁻ + CoCp(NCMe) → CoCp⁻ + MeCN", "eV": {"ωB97M-V": 0.71, "PBE0-D3(BJ)": 0.76, "r²SCAN-D4": 0.98}, "of_which_eV": {"zero-point": -0.19, "spin–orbit": 0.0}, "dissociation_energy_of_CoCp(NCMe)⁻_into_these_in_ωB97M-V_eV": 2.54}, {"ion pair": "e⁻ + CoCp(NCMe) → CoCp⁻ + MeCN⁺ + e⁻", "eV": {"ωB97M-V": 12.57, "PBE0-D3(BJ)": 12.55, "r²SCAN-D4": 12.65, "B2GP-PLYP-D3(BJ)": 12.21}, "agreement": "They agree on its sign, and span 0.44 eV (4% of ωB97M-V's).", "of_which_eV": {"zero-point": -0.33, "spin–orbit": 0.0}}]}], "notes": ["In ωB97M-V the lowest dissociative ionisation here is e⁻ + CoCp(NCMe) → CoCp⁺ + MeCN + 2 e⁻, at 8.10 eV. It's the lowest in the other methods too.", "In ωB97M-V the lowest dissociative attachment here is e⁻ + CoCp(NCMe) → Co(NCMe)⁻ (rearranged) + Cp, at 0.52 eV. Another is lower in PBE0-D3(BJ) and B2GP-PLYP-D3(BJ).", "Of the thresholds given, the lowest whose ion keeps its own bonds is e⁻ + CoCp(NCMe) → CoCp⁻ + MeCN, at 0.71 eV."]}, "structures": [{"species": "CoCp(NCMe)", "spin": "triplet", "⟨S²⟩_in_ωB97M-V": 2.05, "spins_relaxed": ["singlet", "triplet"], "electronic_energies_of_other_low_spins_over_this_one_eV": {"singlet": {"ωB97M-V": 0.45, "PBE0-D3(BJ)": 0.41, "r²SCAN-D4": 0.26, "B2GP-PLYP-D3(BJ)": -0.28, "note": "This is a mixture of spins (⟨S²⟩ is 0.71 in ωB97M-V), so the pure singlet's gap may differ much."}}, "in_ωB97X-D3(BJ)": {"parts": [{"part": "Co", "count": 1, "Hirshfeld_charge_e": 0.18, "Hirshfeld_spin": 1.9}, {"part": "Cp", "count": 1, "distances_Å": {"Co–C": [2.21, 2.212, 2.244, 2.249, 2.258]}, "Hirshfeld_charge_e": -0.17}, {"part": "NCMe", "count": 1, "distances_Å": {"Co–N": 1.942}, "Hirshfeld_charge_e": -0.01, "Hirshfeld_spin": -0.04}], "angles_degrees": {"Cp–Co–N": [176]}, "zero_point_energy_eV": 3.606, "atoms_Å": "Co 0.000 0.000 0.000; C 0.420 0.193 -2.210; C 1.144 1.206 -1.515; C 0.207 2.035 -0.842; C -1.108 1.542 -1.132; C -0.970 0.411 -1.981; H 0.853 -0.591 -2.833; H 2.229 1.319 -1.493; H 0.446 2.908 -0.234; H -2.048 1.976 -0.790; H -1.787 -0.191 -2.380; C 0.954 -3.027 -0.160; C 0.466 -1.812 0.530; N 0.118 -1.217 1.509; H 0.239 -3.313 -0.944; H 1.918 -2.811 -0.640; H 1.071 -3.851 0.559"}}, {"species": "CoCp(NCMe)⁺", "spin": "quartet", "⟨S²⟩_in_ωB97M-V": 3.76, "spins_relaxed": ["doublet", "quartet"], "electronic_energies_of_other_low_spins_over_this_one_eV": {"doublet": {"ωB97M-V": 0.51, "PBE0-D3(BJ)": 0.51, "r²SCAN-D4": 0.23, "B2GP-PLYP-D3(BJ)": 0.62, "note": "This is a mixture of spins (⟨S²⟩ is 1.05 in ωB97M-V), so the pure doublet's gap may differ much."}}, "starts_relaxed": {"by the learned potential": 56, "by DFT": 5}, "in_ωB97X-D3(BJ)": {"parts": [{"part": "Co", "count": 1, "Hirshfeld_charge_e": 0.47, "Hirshfeld_spin": 2.56}, {"part": "Cp", "count": 1, "distances_Å": {"Co–C": [2.124, 2.126, 2.196, 2.198, 2.246]}, "Hirshfeld_charge_e": 0.18, "Hirshfeld_spin": 0.39}, {"part": "NCMe", "count": 1, "distances_Å": {"Co–N": 1.961}, "Hirshfeld_charge_e": 0.35, "Hirshfeld_spin": 0.06}], "angles_degrees": {"Cp–Co–N": [149]}, "zero_point_energy_eV": 3.593, "atoms_Å": "Co 0.000 0.000 0.000; C -0.918 1.309 1.401; C -0.710 2.069 0.209; C -1.474 1.476 -0.834; C -2.148 0.344 -0.300; C -1.811 0.237 1.085; H -0.499 1.527 2.384; H -0.079 2.955 0.117; H -1.518 1.819 -1.869; H -2.813 -0.324 -0.850; H -2.192 -0.509 1.784; C 3.072 -1.679 -2.926; C 2.089 -1.144 -1.994; N 1.315 -0.721 -1.263; H 3.212 -2.752 -2.730; H 2.713 -1.533 -3.955; H 4.027 -1.150 -2.789"}}, {"species": "CoCp(NCMe)⁻", "spin": "doublet", "⟨S²⟩_in_ωB97M-V": 0.77, "spins_relaxed": ["doublet", "quartet"], "electronic_energies_of_other_low_spins_over_this_one_eV": {"quartet": {"ωB97M-V": 0.18, "PBE0-D3(BJ)": 0.19, "r²SCAN-D4": 0.64, "B2GP-PLYP-D3(BJ)": 0.2}}, "starts_relaxed": {"by the learned potential": 52, "by DFT": 8}, "in_ωB97X-D3(BJ)": {"parts": [{"part": "Co", "count": 1, "Hirshfeld_charge_e": 0.1, "Hirshfeld_spin": 0.98}, {"part": "Cp", "count": 1, "distances_Å": {"Co–C": [2.112, 2.114, 2.148, 2.165, 2.165]}, "Hirshfeld_charge_e": -0.3, "Hirshfeld_spin": 0.05}, {"part": "NCMe", "count": 1, "distances_Å": {"Co–N": 3.075}, "Hirshfeld_charge_e": -0.8, "Hirshfeld_spin": -0.03}], "angles_degrees": {"Cp–Co–N": [132]}, "zero_point_energy_eV": 3.457, "atoms_Å": "Co 0.000 0.000 0.000; C -1.800 -1.099 0.122; C -1.546 -0.556 1.410; C -0.285 -1.060 1.846; C 0.206 -1.974 0.866; C -0.717 -1.977 -0.214; H -2.659 -0.875 -0.513; H -2.161 0.174 1.937; H 0.228 -0.780 2.767; H 1.154 -2.509 0.908; H -0.612 -2.531 -1.147; C -0.025 0.685 -1.835; C 1.272 1.303 0.583; N 2.043 2.075 0.989; H -0.705 0.108 -2.491; H -0.345 1.744 -1.841; H 0.992 0.656 -2.269"}}], "notes_on_the_results": {"doubts": ["The methods disagree on the spin of CoCp(NCMe): the singlet is lower in B2GP-PLYP-D3(BJ), by up to 0.28 eV. The relaxed CoCp(NCMe) is taken as the triplet in every method.", "In the reference determinant of B2GP-PLYP-D3(BJ), CoCp(NCMe) is a mixture of spins (⟨S²⟩ is 2.48, against 2.00 for a pure triplet), which makes B2GP-PLYP-D3(BJ) less sure.", "In the reference determinant of B2GP-PLYP-D3(BJ), CoCp(NCMe)⁻ is a mixture of spins (⟨S²⟩ is 1.06, against 0.75 for a pure doublet), which makes B2GP-PLYP-D3(BJ) less sure.", "The quartet of Co(NCMe) lies too close to its doublet to be sure of its spin.", "In ωB97M-V, Co(NCMe) is a mixture of spins (⟨S²⟩ is 1.56, against 0.75 for a pure doublet), and no energy is corrected for that.", "CoCp⁻ keeps 1 imaginary mode, of up to 175i cm⁻¹, which pushing the atoms that way didn't remove.", "In ωB97M-V, CoCp(NCMe)⁻ at the neutral's structure is a mixture of spins (⟨S²⟩ is 0.99, against 0.75 for a pure doublet), and no energy is corrected for that.", "In the reference determinant of B2GP-PLYP-D3(BJ), CoCp(NCMe) at the anion's structure is a mixture of spins (⟨S²⟩ is 2.38, against 2.00 for a pure triplet), which makes B2GP-PLYP-D3(BJ) less sure."]}, "run_times": ["ωB97X-D3(BJ) relaxations of a neutral species, with its vibrations, and its single points in four functionals and with spin–orbit coupling, and its ions at that structure, its Hartree–Fock orbitals and its dipole in small fields, in PySCF, 2 runs (11 to 17 atoms): 3,860 to 3,875 s each on 8 vCPUs (Intel Xeon).", "search over the ions' shapes, conformers and spins, with the learned potential OrbMol-v2, 5 runs (6 to 17 atoms): 21 to 136 s each on 4 vCPUs (AMD EPYC, Intel Xeon).", "ωB97X-D3(BJ) relaxations of a cation, with its vibrations, and its single points in four functionals and with spin–orbit coupling, in PySCF, 2 runs (11 to 17 atoms): 2,150 to 2,951 s each on 8 vCPUs (AMD EPYC, Intel Xeon).", "ωB97X-D3(BJ) relaxations of an anion, with its vibrations, and its single points in four functionals and with spin–orbit coupling, in PySCF, 4 runs (7 to 17 atoms): 764 to 4,052 s each on 8 vCPUs (AMD EPYC, Intel Xeon).", "ωB97X-D3(BJ) relaxations of a neutral species, with a single point in ωB97M-V, in PySCF (17 atoms): 149 s on 8 vCPUs (AMD EPYC).", "search over shapes, conformers and spins, with the learned potential OrbMol-v2 (7 atoms): 36 s on 4 vCPUs (AMD EPYC).", "ωB97X-D3(BJ) relaxations of a neutral species, with its vibrations, and its single points in four functionals and with spin–orbit coupling, and its ions at that structure, its Hartree–Fock orbitals and its dipole in small fields, in PySCF, 3 runs (6 to 10 atoms): 127 to 1,392 s each on 4 vCPUs (AMD EPYC).", "ωB97X-D3(BJ) relaxations of a cation, with its vibrations, and its single points in four functionals and with spin–orbit coupling, in PySCF, 3 runs (6 to 10 atoms): 126 to 537 s each on 4 vCPUs (AMD EPYC).", "ωB97X-D3(BJ) relaxations of an anion, with its vibrations, and its single points in four functionals and with spin–orbit coupling, in PySCF, 3 runs (7 to 10 atoms): 402 to 2,541 s each on 4 vCPUs (AMD EPYC).", "ωB97X-D3(BJ) relaxations of a neutral species, with a single point in ωB97M-V, in PySCF (7 atoms): 80 s on 4 vCPUs (AMD EPYC).", "ωB97X-D3(BJ) relaxations of an anion, in PySCF (6 atoms): 135 s on 4 vCPUs (AMD EPYC)."]}